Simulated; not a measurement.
{"formula": "LaTe2", "space_group": "Immm", "property": "relaxed structure and formation energy", "method": {"name": "r²SCAN+rVV10", "program": "dft"}, "notes": ["A learned potential took the relaxation's first steps, and DFT finished it. No distortion of lower symmetry was looked for, except any that an order of spins or orbitals brings, so the crystal may be unstable against one.", "The values with spin–orbit coupling rest on a further run, with no atom moved. All the others leave it out.", "The hull is built from a list of measured and predicted phases of these elements, in the same method. Most of those were relaxed by a learned potential and then loosely by DFT, which in a few left the potential's cell as it was.", "A label such as Te1 counts that element's sites, in the structure's order.", "The formation energy is relative to double hcp La and trigonal Te.", "Its two gaps alone don't show whether spin–orbit coupling has inverted the bands."], "caution": "Some of these results are doubtful; see the notes after them.", "values": {"formation_energy_eV_per_atom": -1.562, "energy_above_hull_meV_per_atom": 80, "cohesive_energy_eV_per_atom": 4.64, "band_gap_eV": 0.14, "gap_is_direct": false, "least_direct_gap_eV": 0.46, "density_g_per_cm3": 6.17, "volume_Å3_per_atom": 35.33, "magnetic_order": "none", "formation_energy_with_spin_orbit_eV_per_atom": -1.556, "band_gap_with_spin_orbit_eV": 0.08, "least_direct_gap_with_spin_orbit_eV": 0.29, "dimensions_of_bonding": 3, "is_polar": false, "nearest_neighbours_Å": {"Te–Te": 2.77, "La–Te": 3.16}, "neighbours": {"La": "8 Te (2 at 3.16, 2 at 3.26 and 4 at 3.45 Å)", "Te1": "1 Te at 2.77 Å and 4 La at 3.45 Å", "Te2": "4 La (2 at 3.16 and 2 at 3.26 Å)"}, "lowest_mixture_of_other_formulas": [{"formula": "La6Te11", "space_group": "C222", "share_of_atoms": 0.708, "formation_energy_eV_per_atom": -1.717, "structure_is_from": "our own calculations"}, {"formula": "La2Te5", "space_group": "Cmcm", "share_of_atoms": 0.292, "formation_energy_eV_per_atom": -1.419, "structure_is_from": "the Materials Project"}], "energy_above_that_mixture_meV_per_atom": 68}, "measured": ["Measured on LaTe2 (Fe2As structure, P4/nmm): density 6.82 g/cm³.", "Measured on LaTe2 (P4/nmm): volume 31.74 Å³/atom (diffraction)."], "structure": {"cell": {"a": 4.55, "b": 6.313, "c": 14.764}, "sites": [["La", "4i", 0, 0, 0.3517], ["Te", "4g", 0, 0.2805, 0], ["Te", "4j", 0.5, 0, 0.2028]], "relaxed_in": "r²SCAN+rVV10", "before_relaxation": {"source": "a calculated one from the Alexandria database", "space_group": "C2/m", "cell": {"a": 16.1, "b": 4.574, "c": 6.325, "beta": 112.82}, "sites": [["La", "4i", 0.1481, 0, 0.1504], ["Te", "4i", 0.2036, 0, 0.7041], ["Te", "4i", 0.4957, 0, 0.2168]]}}, "notes_on_the_results": {"notes": ["With a gap as narrow as this crystal's, r²SCAN+rVV10 can put the wrong valley lowest, as it does in Ge.", "The crystal's relaxation began in space group C2/m with 6 atoms in the primitive cell, and ended within 0.03 Å of the higher symmetry of space group Immm.", "Through its 8 Te, La shares faces with 3 La, edges with 6 La, and corners with 2 La.", "The crystal lies 80 meV per atom above another structure of this formula, one from the Materials Project in space group P4bm. That structure has a formation energy of −1.642 eV per atom and 32.0 Å³ per atom, and is listed with 24 atoms in its primitive cell. On its own mesh of k-points, that structure's gap is 0.1 eV in r²SCAN+rVV10 (a full calculation, which looks between those k-points, may find it up to 1 eV narrower, or closed).", "No moments survive from a start with parallel spins.", "The band gap is indirect, from the zone-boundary point k = (0, 0, 1) to a point near k = (0, 0.49, 0). The least direct gap lies at a point near k = (0, 0.48, 0). Here k is in the reciprocal axes of the conventional cell.", "In r²SCAN+rVV10, a gap as narrow as this crystal's is often half the real one, or less."], "on_the_method": {"known_error": "On compounds with a large volume per atom in our tests, it missed measured formation enthalpies by 0.06 eV per atom and volumes by 1.7% on average. Its competing phases and elements may have used any of our builds. Put on one zero, their energies agreed within 0.13 meV per atom in nine of ten, but about one magnetic run in fifty ended in another state."}}, "run_times": {"relaxation_and_ground_state": ["The learned potential PET-MAD, first guess at the structure, which DFT may not use (6 atoms): 12 s on 4 vCPUs (AMD EPYC).", "r²SCAN+rVV10 single point, 5 runs (6 atoms): from 6 s (60 k-points, light settings) to 25 s (192 k-points) on 4 vCPUs (Intel Xeon), summing to 79 s.", "r²SCAN+rVV10 relaxation, 2 runs (6 atoms, 200 k-points): 9 s (2 steps) and 19 s (10 steps) on 16 vCPUs (Intel Xeon).", "r²SCAN+rVV10 single point with band energies, 2 runs (6 atoms, 135 k-points): 8 s (bands at 119 k-points) and 10 s (bands at 175 k-points) on 16 vCPUs (Intel Xeon).", "r²SCAN+rVV10 single point with band energies, 4 runs (6 atoms, 135 k-points): from 17 s to 22 s (both of those: bands at 10 k-points) on 4 vCPUs (Intel Xeon), summing to 77 s.", "r²SCAN+rVV10+SOC single point with band energies, 2 runs (6 atoms, 60 k-points): 12 s (bands at 12 k-points) and 14 s (with a search for the band edges over many further k-points) on 16 vCPUs (Intel Xeon).", "Together these used 30 vCPU-minutes."]}}